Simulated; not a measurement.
{"formula": "SrSi6", "space_group": "Cmcm", "property": "orbital make-up of the electronic states", "method": {"name": "r²SCAN, with Löwdin's projections of the states", "program": "our DFT code", "known_error": "In our tests on 61 crystals, our DFT code and VASP agreed within 0.05 eV on a centre and 1 point on a share nine times in ten, but another choice of orbitals often changes a share by 10 to 60% of itself, and typically moves a centre by 0.1 eV, or by 0.3 for an early metal's d and 0.7 for a metal's p."}, "notes": ["Our DFT code projects the states on free atoms' orbitals, made orthogonal by Löwdin's method, and our own script averages over energy, so counts and shares are approximate.", "A shell's centre is the mean energy of the middle 80% of its filled states, over all its element's atoms, and its marks are the means around their 10% and 90% points. Its count includes its share of the bonds, so a formally empty shell has one too.", "Energies are from the Fermi level, and states are counted down to −17 eV. A shell may have gaps between its marks, so its centre is a mean and needn't be a level. Weight in a distant band can pull a mark far out, and the centre too.", "Densities of states are of both spins, and are converged to about 5%, except beside narrow peaks and in dips. Those at the Fermi level are averaged over about 0.1 eV, so beside a steep edge they take in its tail.", "The rest of the states lies in shells that aren't named, such as most elements' outer s, or in no orbital, as between the atoms. Most metals' empty p shells aren't projected on, so their neighbours' counts and shares take in part of that weight.", "The empty d shell of Sr is projected on for the shares, and not for the counts.", "The d shell of Sr is wide enough to take in part of the neighbours' states, so its weight at the Fermi level can be too high."], "values": {"filled_shells": {"Si 3p": {"electrons_per_atom": 2.9, "centre_eV": -4.51, "lower_mark_eV": -9.5, "upper_mark_eV": -1.7}}, "states_at_the_fermi_level_per_eV_per_atom": 0.26, "mean_states_per_eV_per_atom_in_ranges_from_the_fermi_level": {"−1.5 to 0 eV": 0.16, "−0.3 to 0 eV": 0.21, "0 to 0.3 eV": 0.33, "0 to 1.5 eV": 0.5}, "shares_at_the_fermi_level_percent": {"Si 3p": 54, "Sr 4d": 16, "the rest": 30}, "states_at_the_fermi_level_per_eV_per_atom_of_its_element": {"Sr 4d": 0.28, "Si 3p": 0.16}}, "structure": {"cell": {"a": 4.471, "b": 10.271, "c": 11.758}, "sites": [["Sr", "4c", 0, 0.227, 0.25], ["Si", "8f", 0, 0.0581, 0.6479], ["Si", "8f", 0, 0.2533, 0.5383], ["Si", "8f", 0, 0.4774, 0.5998]], "relaxed_in": "r²SCAN", "starting_structure": "a calculated one from the Materials Project"}, "ground_state": {"method": "r²SCAN", "program": "our DFT code", "energy_above_hull_meV_per_atom": 105, "magnetic_order": "none"}, "notes_on_the_results": {"notes": ["Within 1.5 eV of the Fermi level the density of states, per eV and atom and averaged over about 0.1 eV, is highest (0.62) at +1.20 eV. Within 1.5 eV of the Fermi level it is lowest (0.13) at −0.75 eV."]}, "run_times": {"this_property": ["Our DFT code, r²SCAN single point with density of states, 2 runs (14 atoms, 243 k-points, 1,536-point k-mesh for the density of states): 20 to 50 s each on 16 vCPUs.", "Of these, the runs added for the analysis of the shells (methods run: r²SCAN) used 5.3 vCPU-minutes.", "Of these, the runs added for the analysis of the Fermi level (methods run: r²SCAN) used 13 vCPU-minutes.", "A calculation may also rest on runs that weren't added for it."]}}